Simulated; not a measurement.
{"title": "First ligand exchange, on α-cristobalite SiO₂(101) with 4.9 single silanols per nm²: SnI₄ binds at O–H and loses I as HI", "sort": "first ligand exchange", "process": "Steps of this sort occur in a precursor's half-cycle of atomic layer deposition. These molecules and this surface are one of many combinations that were calculated for comparison, and need not be a working process.", "equation": "O–H* + SnI₄ → O–SnI₃* + HI", "notation": "A star marks what is bound to the surface.", "surface": "α-cristobalite SiO₂(101) with 4.9 single silanols per nm²", "molecules": ["SnI₄, tin tetraiodide", "HI, hydrogen iodide"], "series": [{"series": "on several surfaces: SnI₄ binds at X–H and loses I as HI", "what_changes": "the surface", "here": "α-cristobalite SiO₂(101) with 4.9 single silanols per nm²"}, {"series": "on α-cristobalite SiO₂(101) with 4.9 single silanols per nm²: MI₄ binds at O–H and loses I as HI", "what_changes": "the central atom M", "here": "Sn"}, {"series": "on α-cristobalite SiO₂(101) with 4.9 single silanols per nm²: SnL₄ binds at O–H and loses L as HL", "what_changes": "the ligand L", "here": "I"}], "method": {"slab": "The slab was cut from the bulk crystal, with two sheets of tetrahedra. Its lowest layers are held at the bulk's places, and their cut bonds are capped with H. Its top was annealed with the learned potential PET-MAD-S 1.6, and r²SCAN+rVV10 then chose among several forms. The cell has r²SCAN+rVV10's own lattice constants. For this record DFT relaxed all but the 40 held atoms of the slab's 112 (Si₃₂H₁₆O₆₄), in a periodic cell of 12.86 by 12.86 Å at 99° (1.63 nm²) that is 27.5 Å high. Any DFT that went into making the slab beforehand, as for its lattice constants, was done in our DFT code, another plane-wave PAW code.", "dft": "Plane-wave PAW DFT in VASP 6.6.1, with a cutoff of 500 eV, the Γ point alone, Gaussian smearing of 0.01 eV and a dipole correction. Each gas is one molecule in a box, at the same cutoff. The PAW datasets are VASP's H_GW, I, O_GW_new, Si and Sn_d, whose projectors are applied in real space on slabs. Structures were converged on r²SCAN+rVV10's own forces, to 0.03 eV/Å unless a doubt says otherwise, by our optimiser, in which a learned potential only chooses the next point. Each energy is then a single point from a fresh start, with its total moment held at a whole number. Where a closed shell on a slab had orbitals that polarise easily, or a narrow gap, a start with opposed moments was tried too, and a triplet if that won, if the gap was narrow or, in r²SCAN+rVV10, if one atom had filled and empty levels close together. A molecule with a small gap was tried at other total moments. Other methods began from r²SCAN+rVV10's moments, and on a slab kept an open shell's total. The lowest state is given, and that search can miss a lower one. The values in HSE06-D3(BJ), rev-vdW-DF2 and RPBE are such single points on r²SCAN+rVV10's structures, and not those methods' own minima or saddles. RPBE has no dispersion term, so can put a state that dispersion binds, as it does a large adsorbed molecule, far too high. Short launches in RPBE start each run, seed its spins, and print the charges of r²SCAN+rVV10's orbitals, which they then hold still. Their energies and forces, of which VASP can warn, aren't used.", "search": "Paths were searched with the potential PET-MAD (PET-MAD-S 1.6, learned from r²SCAN without spin), with D3(BJ) added. From 16 choices of reacting atoms it relaxed 192 poses with the bonds half made, tried to climb from 26 of them to saddles, and drove the bonds from 20 other starts, and found 44 paths, repeats included. The choices were of these sorts: at an OH bonded to one Si, with that group's own hydrogen; at an OH bonded to one Si, with the proton of a neighbour, an OH bonded to one Si; at an OH bonded to one Si, with that group's own hydrogen, from a start that also touches an OH bonded to one Si. A second learned potential made 146 further searches for saddles and relaxed 200 poses of the adsorbed gas. The path that is given began as the second potential's proposal. 10 of the lowest paths were then tried in DFT. Each saddle has a negative curvature in DFT, and was followed down on both sides. A lower path, or another reaction altogether, may exist. Any barrier between the gas and the path's start wasn't searched for in DFT.", "clusters": "A value “on a cluster” is the slab's in HSE06-D3(BJ), plus the named method's less HSE06-D3(BJ)'s on H8I4O2Si2Sn, which is cut from each structure around the reacting atoms, with H on its 6 cut bonds. A gas is its own cluster. Those runs are PySCF's, all-electron and scalar-relativistic (X2C), with density fitting and no counterpoise correction. The functionals are in x2c-TZVPPall with added diffuse functions, and the VV10 and rVV10 terms are evaluated on densities that were converged without them. Whatever the cluster leaves out, such as most of a molecule's binding by dispersion, stays the hybrid's. As a test of the cut, the change from r²SCAN+rVV10 to HSE06-D3(BJ) in the barrier differs by 0.02 eV between cluster and slab, or 2% of that value. In six other cases, ωB97M-V's values on a cluster lay a mean 0.07 eV (6%) from its values on the whole slab in our DFT code, mostly binding more, and 0.19 eV (25%) for one adsorption.", "zero_point_terms": "They are harmonic, from the vibrations of 11 atoms at and around the reacting bonds, with all the others held. Each is for r²SCAN+rVV10's own states, and needn't suit a method whose value is between others. DFT's are from central differences of 0.03 Å, which soften the turning of an X–H, so that a free H₂'s or HF's reads up to about 200i cm⁻¹. "}, "known_errors": ["This sort of step missed our check against measurements. Against 4 measured apparent activation energies, of silanes with silica's OH and of water with Al–CH₃, with zero-point terms added, r²SCAN+rVV10 was off by 0.27 eV on average (31% of their mean size), and too low in 2. On the same structures the error was 0.26 eV (30%) in HSE06-D3(BJ), 0.28 eV (33%) in rev-vdW-DF2, 0.48 eV (56%) in RPBE. Of 5 differences over 0.3 eV between those cases, r²SCAN+rVV10 had the right sign in 3, and was off by 0.45 eV (55%) on average. One reference was measured in supercritical CO₂, and one is our slope through two measured rates. No barrier of a metal precursor, or on a nitride, was checked. As a rough test of energies, one molecule's ligand exchanges in r²SCAN+rVV10 released this share of a whole cycle's measured heat, which includes the film's condensation: 72% for Al₂O₃. These checks, and any counts of repeated searches, are from calculations in our DFT code, another code. On our DFT code's structures for 81 cases, VASP's barriers and energies differed from that code's by a mean 0.016 eV in r²SCAN+rVV10 (1.4% of their mean size), by 0.009 eV or less in HSE06-D3(BJ) and RPBE (under 1%), and by 0.031 eV in rev-vdW-DF2 (3%). In the 38 quickest of 64 cases that were repeated whole, r²SCAN+rVV10's values differed by a median 0.013 eV (1%). But three of those searches ended with another path or site, and had values up to fourfold, or 1.5 eV, apart.", "In 97 random steps of this kind, searched with one potential, a second search with twice the tries found a path more than 0.1 eV lower, or one with no barrier, in 16, where barriers averaged 0.9 eV. Three slower ones hadn't ended, and neither search can find a mechanism that wasn't among its routes.", "In our DFT code, a finer k-mesh moved barriers and reaction energies by under 0.01 eV on average (under 1%), and by 0.17 eV at most.", "Energies are electronic ones, extrapolated to no smearing, with no zero-point, thermal or entropy terms and no spin–orbit coupling. They hold for this slab and coverage, and the slab's size wasn't varied for this case."], "reacting_bonds": {"site_and_mechanism": "at an OH bonded to one Si, with the proton of a neighbour, an OH bonded to one Si", "bonds_to_form": ["H101–I115", "Sn113–O105"], "bonds_to_break": ["O97–H101"], "pairs_that_the_search_drew_together": ["H109–O97"], "bonds_free_to_break_or_stay": ["Sn113–I115", "O105–H109"]}, "outcome": "Two saddles were found on the path.", "values": [{"quantity": "barrier", "definition": "The energy of saddle 1 less that of the adsorbed complex. It's the path's largest rise from a minimum to a later saddle. The path itself starts 0.14 eV above the latter, and no barrier between those two was calculated.", "eV": {"r²SCAN+rVV10": 1.14, "HSE06-D3(BJ)": 1.26, "rev-vdW-DF2": 1.11, "RPBE": 1.4, "ωB97M-V on a cluster": 1.37}, "agreement": "The slab's 3 methods with dispersion span 0.15 eV, or 13% of r²SCAN+rVV10's value.", "zero_point_term_to_add_eV": {"r²SCAN+rVV10": -0.08}}, {"quantity": "saddle's energy from the gas", "definition": "The energy of saddle 1 less that of the reactants apart. It's negative where the saddle lies below the gas's level.", "eV": {"r²SCAN+rVV10": 0.44, "HSE06-D3(BJ)": 0.29, "rev-vdW-DF2": 0.46, "RPBE": 1.76, "ωB97M-V on a cluster": 0.43}, "agreement": "The slab's 3 methods with dispersion agree on the sign, and span 0.17 eV, or 39% of r²SCAN+rVV10's value. RPBE, without dispersion, has the same sign as r²SCAN+rVV10.", "zero_point_term_to_add_eV": {"r²SCAN+rVV10": -0.08}}, {"quantity": "reverse barrier", "definition": "The energy of saddle 1 less that of the path's end. It's the largest such rise on the way back from the path's end.", "eV": {"r²SCAN+rVV10": 0.37, "HSE06-D3(BJ)": 0.43, "rev-vdW-DF2": 0.35, "RPBE": 0.73, "ωB97M-V on a cluster": 0.59}, "agreement": "The slab's 3 methods with dispersion span 0.08 eV, or 22% of r²SCAN+rVV10's value.", "zero_point_term_to_add_eV": {"r²SCAN+rVV10": 0.03}}, {"quantity": "largest rise", "definition": "Each method's own largest rise from one state to a later one, between the reactants and the products, among the states that it calculated. In r²SCAN+rVV10 it's from the adsorbed complex to the products apart.", "eV": {"r²SCAN+rVV10": 1.15, "HSE06-D3(BJ)": 1.29, "rev-vdW-DF2": 1.13, "RPBE": 1.76, "ωB97M-V on a cluster": 1.37}, "agreement": "The slab's 3 methods with dispersion span 0.16 eV, or 14% of r²SCAN+rVV10's value.", "zero_point_term_to_add_eV": {"r²SCAN+rVV10": -0.15}}, {"quantity": "adsorption energy", "definition": "The energy of the adsorbed complex less that of the reactants apart. It's negative where the gas binds, before it reacts. Places near the reacting sites were searched, and DFT also began from the lowest pose of a separate search over the whole face.", "eV": {"r²SCAN+rVV10": -0.7, "HSE06-D3(BJ)": -0.97, "rev-vdW-DF2": -0.65, "RPBE": 0.36, "ωB97M-V on a cluster": -0.94}, "agreement": "The slab's 3 methods with dispersion agree on the sign, and span 0.32 eV, or 46% of r²SCAN+rVV10's value. RPBE, without dispersion, has the opposite sign to r²SCAN+rVV10.", "zero_point_term_to_add_eV": {"r²SCAN+rVV10": 0.01}}, {"quantity": "reaction energy", "definition": "The energy of the products apart less that of the reactants apart. It's negative where the step releases energy. The surface after was relaxed from this path's end, and may not be in its lowest form.", "eV": {"r²SCAN+rVV10": 0.45, "HSE06-D3(BJ)": 0.32, "rev-vdW-DF2": 0.47, "RPBE": 1.03, "ωB97M-V on a cluster": 0.22}, "agreement": "The slab's 3 methods with dispersion agree on the sign, and span 0.15 eV, or 33% of r²SCAN+rVV10's value. RPBE, without dispersion, has the same sign as r²SCAN+rVV10.", "zero_point_term_to_add_eV": {"r²SCAN+rVV10": -0.15}}, {"quantity": "reaction energy before anything leaves", "definition": "The energy of the path's end less that of the reactants apart.", "eV": {"r²SCAN+rVV10": 0.07, "HSE06-D3(BJ)": -0.14, "rev-vdW-DF2": 0.11, "RPBE": 1.03, "ωB97M-V on a cluster": -0.17}, "agreement": "The slab's 3 methods with dispersion disagree on the sign, and span 0.25 eV. RPBE, without dispersion, has the same sign as r²SCAN+rVV10. ωB97M-V on a cluster has the opposite sign to r²SCAN+rVV10.", "zero_point_term_to_add_eV": {"r²SCAN+rVV10": -0.11}}, {"quantity": "desorption energy of what leaves", "definition": "The energy of the products apart less that of the path's end. It includes the surface's relaxation afterwards, and no barrier to it was searched for.", "eV": {"r²SCAN+rVV10": 0.38, "HSE06-D3(BJ)": 0.46, "rev-vdW-DF2": 0.36, "RPBE": 0.0, "ωB97M-V on a cluster": 0.38}, "agreement": "The slab's 3 methods with dispersion agree on the sign, and span 0.10 eV, or 26% of r²SCAN+rVV10's value.", "zero_point_term_to_add_eV": {"r²SCAN+rVV10": -0.04}}], "rate_constants": {"about": "log₁₀ of rates in s⁻¹ over one saddle at one site, by harmonic transition-state theory. Each takes its method's energies, and r²SCAN+rVV10's quantum vibrations of the atoms that the zero-point terms cover, with those under 50 cm⁻¹ raised to that. The spread is that of the methods with dispersion. It isn't the whole error, since tunnelling, other paths, anharmonic motion and the other atoms' entropy are left out. None is given where a barrier is too low for the theory, or from a molecule that the method binds by under 3kT. They haven't been checked against measurements, and aren't rates of growth or etching.", "tables": [{"of": "From the gas over saddle 1. It's for a free site and an ideal gas at 1 Torr, and holds while adsorbed molecules mostly desorb again. None is given where they would mostly fill the site.", "rates": [{"celsius": 100, "log10_per_second": {"r²SCAN+rVV10": -6.8, "HSE06-D3(BJ)": -4.9, "rev-vdW-DF2": -7.1, "RPBE": -24.6, "ωB97M-V on a cluster": -6.7}, "spread_in_decades": 2.2}, {"celsius": 200, "log10_per_second": {"r²SCAN+rVV10": -5.7, "HSE06-D3(BJ)": -4.1, "rev-vdW-DF2": -5.9, "RPBE": -19.7, "ωB97M-V on a cluster": -5.5}, "spread_in_decades": 1.8}, {"celsius": 300, "log10_per_second": {"r²SCAN+rVV10": -4.9, "HSE06-D3(BJ)": -3.6, "rev-vdW-DF2": -5.1, "RPBE": -16.5, "ωB97M-V on a cluster": -4.8}, "spread_in_decades": 1.5}, {"celsius": 400, "log10_per_second": {"r²SCAN+rVV10": -4.4, "HSE06-D3(BJ)": -3.3, "rev-vdW-DF2": -4.5, "RPBE": -14.2, "ωB97M-V on a cluster": -4.3}, "spread_in_decades": 1.2}]}, {"of": "From the adsorbed complex over saddle 1. The molecule can desorb instead, so this doesn't rank gases by how readily they react.", "rates": [{"celsius": 100, "log10_per_second": {"r²SCAN+rVV10": -2.6, "HSE06-D3(BJ)": -4.3, "rev-vdW-DF2": -2.3, "RPBE": null, "ωB97M-V on a cluster": -5.7}, "spread_in_decades": 3.4}, {"celsius": 200, "log10_per_second": {"r²SCAN+rVV10": 0.3, "HSE06-D3(BJ)": -1.0, "rev-vdW-DF2": 0.6, "RPBE": null, "ωB97M-V on a cluster": -2.1}, "spread_in_decades": 2.7}, {"celsius": 300, "log10_per_second": {"r²SCAN+rVV10": 2.2, "HSE06-D3(BJ)": 1.1, "rev-vdW-DF2": 2.4, "RPBE": null, "ωB97M-V on a cluster": 0.2}, "spread_in_decades": 2.2}, {"celsius": 400, "log10_per_second": {"r²SCAN+rVV10": 3.5, "HSE06-D3(BJ)": 2.6, "rev-vdW-DF2": 3.7, "RPBE": null, "ωB97M-V on a cluster": 1.8}, "spread_in_decades": 1.9}]}, {"of": "Backwards from the path's end over saddle 1. The molecule can desorb instead, so this doesn't rank gases by how readily they react.", "rates": [{"celsius": 100, "log10_per_second": {"r²SCAN+rVV10": 6.1, "HSE06-D3(BJ)": 5.2, "rev-vdW-DF2": 6.3, "RPBE": null, "ωB97M-V on a cluster": 3.1}, "spread_in_decades": 3.2}, {"celsius": 200, "log10_per_second": {"r²SCAN+rVV10": 7.2, "HSE06-D3(BJ)": 6.5, "rev-vdW-DF2": 7.3, "RPBE": null, "ωB97M-V on a cluster": 4.8}, "spread_in_decades": 2.5}, {"celsius": 300, "log10_per_second": {"r²SCAN+rVV10": 7.8, "HSE06-D3(BJ)": 7.3, "rev-vdW-DF2": 8.0, "RPBE": null, "ωB97M-V on a cluster": 5.9}, "spread_in_decades": 2.1}, {"celsius": 400, "log10_per_second": {"r²SCAN+rVV10": 8.3, "HSE06-D3(BJ)": 7.8, "rev-vdW-DF2": 8.4, "RPBE": null, "ωB97M-V on a cluster": 6.6}, "spread_in_decades": 1.8}]}]}, "notes": ["Where two minima follow each other on the path, the saddle between them wasn't located. They can differ in conformation or in bonding.", "A separate search over sites and conformers found no product of this equation alone that lies more than 0.05 eV below this path's.", "HSE06-D3(BJ)'s exact exchange is on VASP's coarser grid (PRECFOCK = Fast). "], "states": {"about": "All of these are r²SCAN+rVV10's, unless a key names another method. An atom's number is its place in the cell, and a bonded neighbour is any atom within about 1.3 times the sum of the covalent radii, which at a saddle can be a mere contact. Energies count from the surface before the step, with any arriving gas far away. An imaginary wavenumber is from DFT's curvature along a direction that the optimiser's model gave, so its size is roughly a lower limit. Stiff vibrations are the harmonic ones above 1300 cm⁻¹, of the atoms around the reacting bonds alone. A slab's gap and edges are those of the whole thin slab at its k-points, surface states and underside included, so they aren't the material's own. Where a molecule has no bound empty level, its LUMO is a state of its box. The dipole is the whole cell's, and is positive where its positive end is on top. Bader's charges are from VASP's smooth valence density, in basins that critic2 found, and in tests lay up to 0.23 e from those of our DFT code (about 6% of Si's, and 10% of H's). ", "in_order": [{"state": "the surface before the step", "is": "a minimum", "lengths_Å": {"O97–H101": 0.97, "H109–O97": 2.54, "O105–H109": 0.96}, "stiff_vibrations_per_cm": [3697, 3773], "bonded_neighbours_Å": {"O97": "H101 0.97, Si73 1.63", "H101": "O97 0.97", "O105": "H109 0.96, Si81 1.63", "H109": "O105 0.96"}, "bader_charges_e": {"O97": -1.53, "H101": 0.72, "O105": -1.49, "H109": 0.69}, "gap_eV": {"r²SCAN+rVV10": 6.71, "HSE06-D3(BJ)": 7.75}, "band_edges_from_the_vacuum_eV": {"r²SCAN+rVV10": {"highest_filled": -8.31, "lowest_empty": -1.6}, "HSE06-D3(BJ)": {"highest_filled": -9.2, "lowest_empty": -1.44}}, "dipole_e_Å": -0.1}, {"state": "the arriving gas", "is": "a molecule of SnI₄", "lengths_Å": {"Sn113–I115": 2.68}, "bonded_neighbours_Å": {"Sn113": "I116 2.68, I115 2.68, I117 2.68, I114 2.68", "I115": "Sn113 2.68"}, "bader_charges_e": {"Sn113": 1.27, "I115": -0.32}, "homo_lumo_gap_eV": {"r²SCAN+rVV10": 2.82, "HSE06-D3(BJ)": 3.49}}, {"state": "the adsorbed complex", "is": "a minimum off the path, the lowest that was found with the gas whole, which may lie at another site", "energy_eV": -0.7, "lengths_Å": {"Sn113–I115": 2.71, "I115–H104": 2.72, "I117–Si83": 3.87}, "stiff_vibrations_per_cm": [3724, 3784], "bonded_neighbours_Å": {"Si83": "O77 1.62, O87 1.62, O59 1.62, O107 1.63", "H104": "O100 0.97", "Sn113": "I117 2.67, I114 2.68, I116 2.70, I115 2.71", "I115": "Sn113 2.71", "I117": "Sn113 2.67"}, "bader_charges_e": {"Si83": 3.24, "H104": 0.69, "Sn113": 1.25, "I115": -0.33, "I117": -0.23, "sum over the atoms from the gas": 0.1}, "gap_eV": {"r²SCAN+rVV10": 2.76, "HSE06-D3(BJ)": 3.45}, "dipole_e_Å": 0.11}, {"state": "the path's start", "is": "a minimum", "energy_eV": -0.56, "lengths_Å": {"H101–I115": 3.39, "Sn113–O105": 2.84, "O97–H101": 0.96, "H109–O97": 2.17, "Sn113–I115": 2.73, "O105–H109": 0.97}}, {"state": "saddle 1", "is": "a saddle", "energy_eV": 0.44, "lengths_Å": {"H101–I115": 2.21, "Sn113–O105": 2.12, "O97–H101": 1.03, "H109–O97": 1.08, "Sn113–I115": 2.95, "O105–H109": 1.51}, "angles_deg": {"O97–H101–I115": 153, "Sn113–I115–H101": 88, "I115–Sn113–O105": 87, "H109–O105–Sn113": 117}, "stiff_vibrations_per_cm": [1574, 1898, 2710], "bonded_neighbours_Å": {"O97": "H101 1.03, H109 1.08, Si73 1.72", "H101": "O97 1.03", "O105": "Si81 1.65, Sn113 2.12", "H109": "O97 1.08", "Sn113": "O105 2.12, I116 2.69, I117 2.78, I114 2.79, I115 2.95", "I115": "Sn113 2.95"}, "bader_charges_e": {"O97": -1.47, "H101": 0.63, "O105": -1.46, "H109": 0.7, "Sn113": 1.54, "I115": -0.44}, "gap_eV": {"r²SCAN+rVV10": 1.92, "HSE06-D3(BJ)": 2.58}, "dipole_e_Å": -0.53}, {"state": "intermediate 1", "is": "a minimum", "energy_eV": 0.43, "lengths_Å": {"H101–I115": 2.15, "Sn113–O105": 2.07, "O97–H101": 1.05, "H109–O97": 1.02, "Sn113–I115": 2.99, "O105–H109": 1.76}}, {"state": "intermediate 2", "is": "a minimum", "energy_eV": 0.23, "lengths_Å": {"H101–I115": 2.12, "Sn113–O105": 2.0, "O97–H101": 1.07, "H109–O97": 1.01, "Sn113–I115": 3.06, "O105–H109": 3.75}}, {"state": "saddle 2", "is": "a saddle", "energy_eV": 0.26, "lengths_Å": {"H101–I115": 1.94, "Sn113–O105": 1.97, "O97–H101": 1.17, "H109–O97": 0.99, "Sn113–I115": 3.52, "O105–H109": 3.74}, "angles_deg": {"O97–H101–I115": 178, "Sn113–I115–H101": 94, "I115–Sn113–O105": 72, "H109–O105–Sn113": 114}, "stiff_vibrations_per_cm": [1393, 3344], "bonded_neighbours_Å": {"O97": "H109 0.99, H101 1.17, Si73 1.69", "H101": "O97 1.17, I115 1.94", "O105": "Si81 1.61, Sn113 1.97", "H109": "O97 0.99", "Sn113": "O105 1.97, I116 2.67, I117 2.70, I114 2.72", "I115": "H101 1.94"}, "bader_charges_e": {"O97": -1.45, "H101": 0.48, "O105": -1.45, "H109": 0.73, "Sn113": 1.59, "I115": -0.49}, "gap_eV": {"r²SCAN+rVV10": 2.29, "HSE06-D3(BJ)": 2.92}, "dipole_e_Å": -0.34}, {"state": "the path's end", "is": "a minimum", "energy_eV": 0.07, "lengths_Å": {"H101–I115": 1.64, "Sn113–O105": 1.96, "O97–H101": 1.88, "H109–O97": 0.97, "Sn113–I115": 4.65, "O105–H109": 3.5}, "stiff_vibrations_per_cm": [2030, 3715], "bonded_neighbours_Å": {"O97": "H109 0.97, Si73 1.63", "H101": "I115 1.64", "O105": "Si81 1.61, Sn113 1.96", "H109": "O97 0.97", "Sn113": "O105 1.96, I116 2.66, I114 2.67, I117 2.68", "I115": "H101 1.64"}, "bader_charges_e": {"O97": -1.49, "H101": 0.08, "O105": -1.44, "H109": 0.7, "Sn113": 1.58, "I115": -0.06}, "gap_eV": {"r²SCAN+rVV10": 2.69, "HSE06-D3(BJ)": 3.4}, "dipole_e_Å": 0.08}, {"state": "the surface after the step", "is": "a minimum", "lengths_Å": {"Sn113–O105": 1.97, "H109–O97": 0.97, "O105–H109": 3.57}, "stiff_vibrations_per_cm": [3754], "bonded_neighbours_Å": {"O97": "H109 0.97, Si73 1.62", "O105": "Si81 1.62, Sn113 1.97", "H109": "O97 0.97", "Sn113": "O105 1.97, I114 2.66, I116 2.66, I117 2.67"}, "bader_charges_e": {"O97": -1.48, "O105": -1.44, "H109": 0.68, "Sn113": 1.57}, "gap_eV": {"r²SCAN+rVV10": 3.07, "HSE06-D3(BJ)": 3.77}, "band_edges_from_the_vacuum_eV": {"r²SCAN+rVV10": {"highest_filled": -7.14, "lowest_empty": -4.07}, "HSE06-D3(BJ)": {"highest_filled": -7.61, "lowest_empty": -3.84}}, "dipole_e_Å": 0.08}, {"state": "the leaving gas", "is": "a molecule of HI", "lengths_Å": {"H101–I115": 1.61}, "stiff_vibrations_per_cm": [2342], "bonded_neighbours_Å": {"H101": "I115 1.61", "I115": "H101 1.61"}, "bader_charges_e": {"H101": -0.04, "I115": 0.04}, "homo_lumo_gap_eV": {"r²SCAN+rVV10": 5.61, "HSE06-D3(BJ)": 6.2}}]}, "structures": {"about": "Positions in Å of the reacting groups and the atoms that hold them, with the vacuum along +z. The slab is periodic in its plane, so two bonded atoms may be printed a cell apart. The minima and saddles are r²SCAN+rVV10's.", "the path's start": "Si73 4.89 7.46 12.35; Si81 5.08 12.21 12.73; O97 5.01 8.30 13.75; H101 4.72 7.90 14.57; O105 4.88 11.41 14.15; H109 4.99 10.45 14.09; Sn113 5.10 12.02 16.91; I114 4.28 14.35 15.85; I115 3.23 10.03 16.76; I116 7.56 11.19 16.25; I117 5.18 12.48 19.57", "saddle 1": "Si73 4.89 7.52 12.24; Si81 5.05 12.06 12.75; O97 4.96 8.52 13.64; H101 4.35 8.30 14.43; O105 4.80 11.07 14.04; H109 4.95 9.61 13.70; Sn113 4.07 11.55 15.96; I114 4.60 14.25 15.51; I115 2.91 8.84 16.02; I116 6.16 10.91 17.53; I117 1.70 12.28 17.22", "saddle 2": "Si73 4.98 7.43 12.32; Si81 5.05 12.33 12.80; O97 5.35 8.00 13.87; H101 4.59 8.43 14.64; O105 4.87 11.63 14.24; H109 6.30 8.17 14.10; Sn113 4.63 12.33 16.07; I114 5.37 14.93 15.75; I115 3.29 9.08 15.94; I116 6.46 11.22 17.66; I117 2.14 12.75 17.03", "the path's end": "Si73 4.92 7.44 12.39; Si81 5.06 12.31 12.78; O97 5.06 8.03 13.91; H101 3.64 8.44 15.06; O105 4.96 11.62 14.23; H109 5.94 8.26 14.23; Sn113 5.44 12.17 16.05; I114 7.32 14.06 16.09; I115 2.36 8.69 16.07; I116 6.37 9.93 17.16; I117 3.14 13.07 17.08"}, "run_times": ["search for the step's paths with the learned potential PET-MAD and D3(BJ) (117 atoms): 4,767 s on 16 vCPUs (AMD EPYC).", "first guesses at the step's saddles with the learned potential PET-MAD and D3(BJ) (117 atoms): 349 s on 16 vCPUs (AMD EPYC).", "searches for saddles and their ends with a learned potential, and not DFT, 3 runs (117 atoms): 29 to 266 s each on one shared H100.", "relaxations with a learned potential, and not DFT, 2 runs (115 to 117 atoms): 20 to 32 s each on one shared H100.", "checks of the proposed structures with the learned potential PET-MAD and D3(BJ), 2 runs (117 atoms): 45 to 537 s each on 8 vCPUs (AMD EPYC).", "search for the lowest product with the learned potential PET-MAD and D3(BJ) (117 atoms): 672 s on 16 vCPUs (AMD EPYC).", "single points of a molecule or a capped cluster in HSE06-D3(BJ), ωB97M-V, r²SCAN+rVV10, in a triple-zeta basis, in PySCF, 3 runs (2 to 12 atoms): 10 to 90 s each on 8 vCPUs (Intel Xeon).", "single points of a molecule or a capped cluster in HSE06-D3(BJ), ωB97M-V, r²SCAN+rVV10, in a triple-zeta basis, in PySCF, 5 runs (15 to 17 atoms): 229 to 307 s each on 16 vCPUs (Intel Xeon)."]}